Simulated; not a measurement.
{"formula": "Rb3BiPu2O9", "space_group": "P3m1", "property": "relaxed structure and formation energy", "method": {"name": "r²SCAN", "program": "dft", "known_error": "On compounds of Pa to Cm in our tests, with or without rVV10, it missed over 50 measured formation enthalpies by 0.07 to 0.08 eV per atom and 147 volumes by 2.2% on average."}, "notes": ["A learned potential took the relaxation's first steps, and DFT finished it. No distortion of lower symmetry was looked for, except any that an order of spins or orbitals brings, so the crystal may be unstable against one.", "The values with spin–orbit coupling rest on a further run, with no atom moved and the spins started along c. All the others leave it out. With Pa to Cm we haven't tested the coupling's effect on the formation energy against measurement, and it can differ much between functionals and between programs.", "The hull is built from a list of measured and predicted phases of these elements, in the same method. Most of those were relaxed by a learned potential and then loosely by DFT, which in a few left the potential's cell as it was.", "In our tests the cohesive energies of Th to Cm missed by up to 1 eV per atom.", "Without spin–orbit coupling, which lowers free atoms of Tl, Pb, Bi and Po, the cohesive energy is too high.", "The density takes Pu's mass number as 244.", "A label such as Rb1 counts that element's sites, in the structure's order.", "Our list of phases has no other structure of this formula, so none was compared.", "A partly filled 5f shell has several states in r²SCAN, and a calculation can end in one that is up to 0.1 eV per atom above the lowest, with another gap and another ranking of the magnetic orders. An order of the 5f electrons can distort a crystal far more here than it really does: in our tests it strained a cubic one by 3.5%.", "The moments on plutonium are the spins alone, without the orbital moment, which opposes the spin and is usually as large or larger. The real moments on plutonium, and their order, may be quite different, or they may vanish.", "Plutonium has no stable isotope, so this crystal is radioactive.", "With spin–orbit coupling a gap in r²SCAN is usually too narrow, so it needn't be nearer the real one than the gap without.", "r²SCAN can choose the wrong magnetic order, or give one to a crystal that really has none."], "values": {"formation_energy_eV_per_atom": -2.283, "energy_above_hull_meV_per_atom": 38, "cohesive_energy_eV_per_atom": 4.72, "band_gap_eV": 0.95, "gap_is_direct": false, "least_direct_gap_eV": 1.06, "density_g_per_cm3": 7.42, "volume_Å3_per_atom": 16.38, "magnetic_order": "ferrimagnetic", "kind_of_order_is_decided_in_this_method": true, "net_moment_μB_per_formula_unit": 2.0, "formation_energy_with_spin_orbit_eV_per_atom": -2.313, "band_gap_with_spin_orbit_eV": 0.78, "dimensions_of_bonding": 3, "is_polar": true, "nearest_neighbours_Å": {"Pu–O": 1.96, "Bi–O": 2.2, "Rb–O": 2.99}, "neighbours": {"Rb1": "12 O (3 at 2.99, 6 at 3.07 and 3 at 3.08 Å) [RbO₁₂ cuboctahedron]", "Rb2 and Rb3": "12 O at 3.07 to 3.11 Å [RbO₁₂ cuboctahedron]", "Bi": "6 O (3 at 2.20 and 3 at 2.50 Å)", "Pu1": "6 O (3 at 2.08 and 3 at 2.22 Å) [PuO₆ octahedron]", "Pu2": "6 O (3 at 1.96 and 3 at 2.07 Å) [PuO₆ octahedron]", "O1": "1 Pu at 2.08 Å, 1 Bi at 2.20 Å and 4 Rb (2 at 3.07, 1 at 3.08 and 1 at 3.10 Å)", "O2": "2 Pu at 2.07 and 2.22 Å (180° apart) and 4 Rb (2 at 3.07, 1 at 3.10 and 1 at 3.11 Å)", "O3": "1 Pu at 1.96 Å, 1 Bi at 2.50 Å and 4 Rb (1 at 2.99, 2 at 3.08 and 1 at 3.09 Å)"}, "shortest_distances_of_other_pairs_Å": {"Rb–Bi": 3.7, "Rb–Pu": 3.72}, "lowest_mixture_of_other_formulas": [{"formula": "Rb2PuO4", "space_group": "I4/mmm", "share_of_atoms": 0.467, "formation_energy_eV_per_atom": -2.46, "structure_is_from": "the Materials Project"}, {"formula": "Rb2Pu2O7", "space_group": "P-1", "share_of_atoms": 0.367, "formation_energy_eV_per_atom": -2.613, "structure_is_by_analogy": true}, {"formula": "Bi2O3", "space_group": "P2_1/c", "share_of_atoms": 0.167, "formation_energy_eV_per_atom": -1.284, "structure_is_from": "the Materials Project"}], "energy_above_that_mixture_meV_per_atom": 38}, "structure": {"cell": {"a": 6.132, "c": 7.545}, "sites": [["Rb", "1a", 0, 0, 0], ["Rb", "1b", "1/3", "2/3", 0.3291], ["Rb", "1c", "2/3", "1/3", 0.652], ["Bi", "1a", 0, 0, 0.509], ["Pu", "1b", "1/3", "2/3", 0.8277], ["Pu", "1c", "2/3", "1/3", 0.1501], ["O", "3d", 0.172, 0.828, 0.6714], ["O", "3d", 0.5056, 0.4944, 0.9954], ["O", "3d", 0.8168, 0.1832, 0.3018]], "relaxed_in": "r²SCAN", "before_relaxation": {"source": "a calculated one from the Alexandria database", "space_group": "P-3m1", "cell": {"a": 6.165, "c": 7.578}, "sites": [["Rb", "1a", 0, 0, 0], ["Rb", "2d", "1/3", "2/3", 0.3394], ["Bi", "1b", 0, 0, 0.5], ["Pu", "2d", "1/3", "2/3", 0.8399], ["O", "3e", 0.5, 0, 0], ["O", "6i", 0.1779, 0.8221, 0.6842]]}}, "notes_on_the_results": {"notes": ["The crystal's relaxation began in space group P-3m1 with 15 atoms in the primitive cell, and didn't keep that symmetry.", "Through its 6 O, Bi shares corners with 6 Pu. Through its 6 O, each Pu shares corners with 3 Bi and 3 Pu (Pu–O–Pu 180°). That count leaves out Rb.", "The formation energy is relative to bcc Rb, rhombohedral Bi, distorted δ-Pu (not its usual form, antiferromagnetic in r²SCAN, unlike the real metal) and O₂ molecules.", "Against the structure on which the magnetic orders were first compared, the lowest one's relaxation shifts atoms by up to 0.13 Å.", "The band gap is indirect, from A to H. Both edges of the gap belong to the majority spin. The least direct gap within one spin lies at H. r²SCAN puts the filled 5f levels of plutonium too high and the empty ones too low, so the real gap may be much wider than r²SCAN's, as it was by 1.5 to 2 eV in our tests of three dioxides.", "Spin–orbit coupling changes the gap by at most a third, and on average narrows the direct gaps by under a third of the least one, so the bands are taken not to be inverted by it."]}, "run_times": {"relaxation_and_ground_state": ["The learned potential PET-OMat, first guess at the structure, which DFT may not use (15 atoms): 7 s on 4 vCPUs (Intel Xeon).", "r²SCAN single point, 9 runs (15 atoms): from 18 s (144 k-points, light settings) to 5.1 min (144 k-points, spin-polarised, light settings) on 4 vCPUs (Intel Xeon), summing to 12 min.", "r²SCAN single point, 21 runs (spin-polarised): from 9 s to 7.6 min (both of those: 30 atoms, 72 k-points, light settings) on 16 vCPUs, summing to 32 min.", "r²SCAN relaxation, 8 runs (spin-polarised): from 30 s (15 atoms, 144 k-points, 2 steps) to 4.5 min (15 atoms, 144 k-points, 13 steps) on 16 vCPUs, summing to 19 min.", "r²SCAN single point with band energies, 2 runs (15 atoms, 144 k-points, spin-polarised): 23 s (bands at 85 k-points) and 34 s (bands at 32 k-points) on 16 vCPUs.", "r²SCAN single point with band energies (15 atoms, 4×4×4 k-mesh, bands at 13 k-points, spin-polarised): 74 s on 4 vCPUs (Intel Xeon).", "r²SCAN+SOC single point with band energies, 2 runs (15 atoms, 4×4×4 k-mesh): 2.0 min (bands at 13 k-points) and 6.4 min (with a search for the band edges over many further k-points) on 16 vCPUs (Intel Xeon).", "Together these used 17 vCPU-hours."]}}